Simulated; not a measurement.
{"material": "amorphous SiO₂/largely crystalline HfO₂ with an oxide layer of 50% B and 50% Bi", "family": "dipole layers between amorphous silica and largely crystalline hafnia", "design": {"dopant": "Bi", "codopant": "B", "share": 50}, "added_cations_1e14_per_cm2": {"B": 3.63, "Bi": 3.63}, "method": "Learned potentials made this structure. NEP89 quenched the two films, and PET-MAD relaxed them, and then, with every mass set to 25 u, melted the middle of the stack at 5000 K, held it at 3200 K for 4.5 ps, cooled it to 1400 K in 9 ps and then to 100 K, and relaxed it. r²SCAN at 500 eV (PAW, Γ point, dipole correction) then relaxed it for up to 12 steps, towards 0.12 eV/Å. Atoms tagged 0 stayed where the potentials put them, and those tagged 2 moved as one body. The undoped stacks' and crystalline oxides' values were calculated beforehand in the DFT code, with the same PAW files. A threshold shift is the vacuum step of a blank, which is the same stack with a layer of HfO₂, less this stack's.", "check_against_measurements": "This method missed its check: for six elements, differences between mean shifts were 0.32 V off, where 0.25 was allowed and predicting no change gives 0.44. That supports a large change's direction, and not its size. The other quantities are unchecked. No measured shift was compared for B. No measured shift was compared for Bi.", "limits": "There is no silicon channel, gate metal or fixed charge, and the layer was put at the interface by hand. The potentials have no explicit long-range electrostatics. PET-MAD's energies favour large dipoles more than r²SCAN's do, so it probably exaggerates differences between layers. The slab's free faces can set its gap. The melt's height is fixed by an assumed volume for each oxide, which the added thickness mostly repeats.", "note": "This is one small glass. Its step scatters from glass to glass by 0.6 to 1.2 V, depending on the layer, so only the mean of many is a prediction. A state's shares are as the DFT code divides it among the atoms, and another division would give other shares.", "zero_of_the_shifts": "The blank only adds HfO₂ to HfO₂, which should shift nothing, yet its vacuum step lies 0.26 ± 0.05 V from that of the stack with no layer, for an unknown cause. So the zero of these shifts is unsure by about that much, and those from the blank were mostly more negative than the measured ones.", "threshold_shift_of_all_cells_V": {"mean": -0.601, "standard_error": 0.066, "cells": 128, "mean_from_the_stack_with_no_layer": -0.336}, "r2SCAN": {"vacuum_step_hafnia_less_silica_eV": -0.437, "slab_gap_eV": 3.497, "highest_filled_state_shares": {"Si": 0.0, "O": 0.94, "Hf": 0.05, "Bi": 0.0, "B": 0.0}, "lowest_empty_state_shares": {"Si": 0.01, "O": 0.45, "Hf": 0.06, "Bi": 0.47, "B": 0.0}, "threshold_shift_V": -1.404, "largest_force_left_eV_per_angstrom": 0.04, "dopants": {"B": {"effective_coordination_number": 3.24, "oxygen_bond_angstrom": 1.398, "share_of_its_oxygens_on_Si": 0.5, "share_of_its_oxygens_on_Hf": 0.42}, "Bi": {"effective_coordination_number": 3.35, "oxygen_bond_angstrom": 2.169, "share_of_its_oxygens_on_Si": 0.5, "share_of_its_oxygens_on_Hf": 0.64}}, "Si_O_Si_bridges": 40, "oxygens_on_one_Si": 16, "O_O_bonds": 0}, "structure_from_the_learned_potentials": {"cell_angstrom": [10.5, 10.5, 29.0], "elements": "Si O O O O Si Si O O O Si O Si O O Si Si O Si Si O O O O O O O Si O O Si O O O O O O O Si O Si Si O O Si O Si O O O O Si O O O O Si O O O Si O O Si O O Si O O Si Si Si O O O O Hf O O Hf Hf O O O O O Hf O O O O O Hf O O O Hf O O O O O O Hf O O Hf Hf Hf O O O O O Hf O O Hf Hf Hf O O Hf O O Hf O O O O Hf Hf O O Hf O Hf O Hf Hf O Hf Hf O O O Bi O O O O B O Bi Bi O O O O Bi B B O B", "tags": "11111010010010001101010101001101001111001001101010010010000111100101101111211121121112111212112221221111212212122111111222222121212211222212222211111111111111111111", "positions_angstrom": [[7.019, 3.642, 12.04], [5.586, 10.402, 13.03], [3.126, 8.562, 10.777], [8.009, 4.669, 12.744], [7.647, 3.014, 10.685], [1.683, 9.349, 5.846], [9.018, 7.255, 9.323], [3.358, 4.165, 8.441], [4.925, 0.256, 5.603], [8.702, 8.85, 9.433], [9.61, 0.079, 6.03], [5.833, 0.377, 8.07], [3.159, 2.001, 11.43], [0.012, 7.313, 8.722], [5.95, 8.423, 5.274], [5.747, 9.278, 8.34], [8.088, 1.689, 9.885], [1.983, 3.098, 11.699], [7.364, 8.308, 6.118], [5.459, 1.456, 13.446], [2.105, 6.207, 7.689], [0.034, 4.846, 12.181], [8.967, 1.576, 5.852], [0.156, 10.424, 14.313], [4.511, 8.769, 7.394], [5.514, 8.64, 9.797], [7.072, 8.589, 7.701], [4.584, 9.181, 5.8], [9.412, 0.824, 10.456], [2.633, 0.517, 11.653], [1.116, 0.447, 8.151], [4.258, 2.212, 12.605], [8.209, 4.13, 6.542], [3.106, 8.949, 5.122], [7.155, 0.352, 10.278], [5.083, 6.923, 11.684], [5.427, 1.484, 15.082], [1.236, 7.947, 14.706], [8.014, 2.541, 6.774], [8.266, 6.064, 8.442], [8.496, 9.929, 10.603], [0.682, 6.831, 7.317], [0.907, 7.991, 6.239], [2.784, 10.036, 14.277], [5.145, 8.016, 16.708], [1.533, 2.036, 8.136], [1.322, 9.373, 13.908], [8.243, 2.182, 8.346], [1.688, 5.279, 10.255], [2.145, 10.183, 7.157], [6.48, 2.259, 6.366], [1.984, 9.705, 11.011], [10.131, 0.107, 7.587], [10.202, 5.732, 6.661], [6.736, 2.397, 13.035], [7.892, 6.78, 5.949], [8.597, 5.654, 6.892], [3.987, 2.076, 7.176], [8.492, 9.428, 5.71], [8.913, 6.83, 10.884], [1.553, 4.654, 11.744], [3.924, 6.433, 9.457], [5.742, 4.604, 11.652], [5.31, 1.259, 6.807], [0.48, 10.253, 5.152], [3.587, 2.079, 9.857], [3.064, 2.584, 8.374], [1.308, 10.177, 9.604], [9.365, 0.8, 18.035], [2.675, 5.5, 9.009], [4.386, 7.64, 10.388], [9.383, 5.343, 13.228], [3.103, 3.002, 16.652], [8.443, 1.427, 15.894], [1.908, 9.359, 22.064], [3.617, 7.975, 16.106], [5.417, 9.369, 19.638], [4.023, 7.863, 19.765], [8.907, 9.359, 22.062], [1.852, 7.021, 16.399], [2.232, 6.722, 19.652], [3.658, 9.033, 23.876], [4.05, 0.276, 20.168], [9.734, 8.417, 19.541], [7.068, 2.735, 20.155], [1.904, 1.386, 21.862], [10.06, 4.439, 18.271], [8.287, 2.85, 17.798], [3.611, 5.429, 20.342], [5.407, 4.107, 22.062], [6.762, 7.813, 19.614], [8.908, 4.111, 22.066], [5.412, 6.131, 19.602], [5.271, 9.331, 17.666], [3.657, 1.34, 23.817], [0.156, 6.592, 23.827], [3.659, 10.472, 22.346], [1.796, 0.6, 18.172], [7.158, 6.591, 23.822], [1.909, 4.11, 22.061], [0.365, 5.626, 19.847], [5.996, 8.393, 15.359], [3.218, 2.797, 19.8], [5.142, 2.282, 19.857], [0.16, 3.781, 23.876], [8.706, 5.782, 18.166], [5.407, 7.886, 23.452], [0.156, 10.474, 22.347], [6.635, 2.409, 16.506], [7.156, 3.781, 23.878], [9.807, 9.056, 16.666], [0.157, 9.034, 23.876], [8.905, 1.387, 21.866], [2.892, 5.898, 17.912], [4.283, 4.64, 17.003], [5.388, 1.61, 17.896], [10.378, 2.887, 19.651], [8.584, 1.613, 19.803], [8.556, 6.903, 19.765], [8.907, 7.887, 23.453], [8.909, 6.638, 21.868], [3.659, 6.59, 23.824], [5.407, 2.635, 23.452], [5.405, 1.386, 21.866], [0.157, 1.34, 23.819], [1.572, 1.775, 19.807], [7.156, 9.032, 23.877], [1.512, 8.046, 18.11], [5.405, 6.634, 21.869], [10.407, 2.69, 16.863], [8.908, 2.635, 23.452], [1.906, 7.888, 23.456], [7.14, 5.42, 20.335], [5.906, 4.076, 15.982], [0.158, 5.226, 22.353], [5.408, 9.357, 22.06], [3.658, 5.224, 22.351], [7.158, 1.34, 23.823], [0.145, 9.645, 18.368], [7.158, 5.223, 22.35], [1.906, 6.638, 21.871], [1.908, 2.636, 23.448], [7.159, 10.474, 22.349], [3.657, 3.782, 23.876], [1.124, 9.09, 12.253], [5.425, 6.595, 17.47], [3.494, 0.916, 16.769], [5.199, 4.212, 18.708], [7.104, 0.074, 20.18], [8.613, 9.005, 11.966], [0.745, 5.207, 16.782], [8.899, 7.634, 12.003], [2.503, 5.397, 12.831], [0.943, 3.678, 15.309], [8.801, 9.852, 15.096], [9.759, 4.826, 14.676], [4.724, 5.593, 13.574], [9.143, 6.996, 13.182], [0.154, 0.268, 20.256], [4.516, 8.752, 13.827], [3.393, 5.464, 13.886], [9.201, 1.891, 17.092], [2.994, 5.438, 15.188], [5.195, 5.679, 12.274]]}, "structure_after_r2SCAN": {"cell_angstrom": [10.5, 10.5, 29.0], "elements": "Si O O O O Si Si O O O Si O Si O O Si Si O Si Si O O O O O O O Si O O Si O O O O O O O Si O Si Si O O Si O Si O O O O Si O O O O Si O O O Si O O Si O O Si O O Si Si Si O O O O Hf O O Hf Hf O O O O O Hf O O O O O Hf O O O Hf O O O O O O Hf O O Hf Hf Hf O O O O O Hf O O Hf Hf Hf O O Hf O O Hf O O O O Hf Hf O O Hf O Hf O Hf Hf O Hf Hf O O O Bi O O O O B O Bi Bi O O O O Bi B B O B", "tags": "11111010010010001101010101001101001111001001101010010010000111100101101111211121121112111212112221221111212212122111111222222121212211222212222211111111111111111111", "positions_angstrom": [[6.905, 3.7, 11.97], [5.42, 10.542, 13.035], [3.068, 8.571, 10.767], [7.89, 4.75, 12.636], [7.548, 3.04, 10.635], [1.683, 9.349, 5.846], [9.01, 7.277, 9.313], [3.358, 4.165, 8.441], [4.925, 0.256, 5.603], [8.729, 8.885, 9.416], [9.61, 0.079, 6.03], [5.833, 0.377, 8.07], [3.077, 2.047, 11.41], [0.012, 7.313, 8.722], [5.95, 8.423, 5.274], [5.747, 9.278, 8.34], [8.049, 1.711, 9.886], [1.842, 3.089, 11.61], [7.364, 8.308, 6.118], [5.32, 1.593, 13.436], [2.105, 6.207, 7.689], [-0.07, 4.872, 12.135], [8.967, 1.576, 5.852], [-0.045, 10.624, 14.173], [4.511, 8.769, 7.394], [5.483, 8.658, 9.794], [7.072, 8.589, 7.701], [4.584, 9.181, 5.8], [9.379, 0.869, 10.47], [2.656, 0.528, 11.621], [1.116, 0.447, 8.151], [4.118, 2.356, 12.606], [8.209, 4.13, 6.542], [3.106, 8.949, 5.122], [7.13, 0.361, 10.256], [5.048, 6.981, 11.694], [5.264, 1.694, 15.058], [1.008, 8.143, 14.651], [8.014, 2.541, 6.774], [8.266, 6.064, 8.442], [8.482, 9.959, 10.587], [0.682, 6.831, 7.317], [0.907, 7.991, 6.239], [2.586, 10.224, 14.247], [4.906, 8.279, 16.645], [1.533, 2.036, 8.136], [1.131, 9.556, 13.857], [8.243, 2.182, 8.346], [1.636, 5.286, 10.212], [2.145, 10.183, 7.157], [6.48, 2.259, 6.366], [1.951, 9.738, 10.998], [10.131, 0.107, 7.587], [10.202, 5.732, 6.661], [6.622, 2.472, 12.98], [7.892, 6.78, 5.949], [8.597, 5.654, 6.892], [3.987, 2.076, 7.176], [8.492, 9.428, 5.71], [8.861, 6.868, 10.865], [1.446, 4.656, 11.696], [3.906, 6.443, 9.474], [5.619, 4.648, 11.59], [5.31, 1.259, 6.807], [0.48, 10.253, 5.152], [3.578, 2.098, 9.856], [3.064, 2.584, 8.374], [1.28, 10.196, 9.593], [9.103, 1.058, 17.967], [2.675, 5.5, 9.009], [4.349, 7.668, 10.395], [9.264, 5.38, 13.168], [2.91, 3.229, 16.622], [8.26, 1.718, 15.808], [1.645, 9.681, 21.984], [3.398, 8.187, 16.003], [5.162, 9.671, 19.573], [3.766, 8.178, 19.697], [8.643, 9.681, 21.982], [1.625, 7.252, 16.352], [1.978, 7.019, 19.589], [3.395, 9.355, 23.797], [3.79, 0.588, 20.08], [9.517, 8.693, 19.466], [6.834, 3.059, 20.065], [1.64, 1.708, 21.782], [9.824, 4.718, 18.192], [8.088, 3.141, 17.72], [3.353, 5.742, 20.266], [5.144, 4.43, 21.982], [6.526, 8.135, 19.503], [8.645, 4.433, 21.986], [5.158, 6.446, 19.54], [4.963, 9.61, 17.59], [3.393, 1.662, 23.737], [-0.107, 6.914, 23.747], [3.395, 10.794, 22.266], [1.582, 0.852, 18.096], [6.894, 6.913, 23.742], [1.645, 4.433, 21.981], [0.108, 5.917, 19.768], [5.775, 8.654, 15.312], [2.967, 3.107, 19.738], [4.903, 2.603, 19.806], [-0.104, 4.103, 23.796], [8.486, 6.071, 18.072], [5.144, 8.209, 23.372], [-0.107, 10.796, 22.267], [6.435, 2.678, 16.464], [6.892, 4.103, 23.798], [9.611, 9.343, 16.573], [-0.107, 9.357, 23.796], [8.642, 1.709, 21.786], [2.675, 6.174, 17.848], [4.054, 4.894, 16.963], [5.175, 1.884, 17.854], [10.146, 3.179, 19.592], [8.334, 1.918, 19.731], [8.31, 7.193, 19.674], [8.643, 8.209, 23.373], [8.645, 6.96, 21.788], [3.395, 6.913, 23.744], [5.143, 2.958, 23.372], [5.141, 1.708, 21.786], [-0.107, 1.663, 23.739], [1.341, 2.061, 19.728], [6.892, 9.354, 23.797], [1.276, 8.318, 18.019], [5.142, 6.956, 21.789], [10.228, 2.916, 16.84], [8.644, 2.958, 23.372], [1.643, 8.21, 23.376], [6.886, 5.743, 20.25], [5.686, 4.326, 15.945], [-0.106, 5.548, 22.273], [5.145, 9.68, 21.98], [3.395, 5.547, 22.271], [6.894, 1.662, 23.743], [-0.085, 9.93, 18.3], [6.894, 5.545, 22.271], [1.642, 6.96, 21.792], [1.644, 2.958, 23.368], [6.895, 10.796, 22.269], [3.394, 4.104, 23.796], [1.022, 9.198, 12.207], [5.196, 6.872, 17.412], [3.321, 1.126, 16.752], [4.948, 4.509, 18.675], [6.836, 0.397, 20.103], [8.541, 9.039, 11.948], [0.543, 5.433, 16.7], [8.828, 7.674, 11.985], [2.394, 5.398, 12.775], [0.813, 3.836, 15.297], [8.595, 10.139, 15.019], [9.568, 4.845, 14.622], [4.598, 5.62, 13.531], [9.058, 7.031, 13.156], [-0.085, 0.564, 20.174], [4.294, 8.918, 13.783], [3.265, 5.54, 13.836], [8.992, 2.155, 17.025], [2.829, 5.621, 15.123], [5.098, 5.718, 12.251]]}, "run_times": ["melt and quench of 2 cells with the learned potential PET-MAD, 64 runs (164 atoms): 2,165 to 8,249 s each on 4 vCPUs (AMD EPYC, Intel Xeon).", "r²SCAN relaxation, 128 runs (164 atoms): 113 to 926 s each on 16 vCPUs (AMD EPYC, Intel Xeon).", "HSE06 single point, 4 runs (164 atoms): 850 to 1,168 s each on 16 vCPUs (Intel Xeon)."]}